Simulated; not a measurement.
{"formula": "Ca3Ge", "space_group": "P2_1/m", "property": "Bader charges", "method": {"name": "r²SCAN, with Bader's analysis of the density", "program": "our DFT code", "known_error": "In our tests on over 100 crystals, our DFT code's and VASP's mean charges of an element differed by 0.01 e in the median, and by about 0.3 e at most, in perchlorates, where our DFT code's match a calculation with all the electrons."}, "notes": ["Sites are numbered by element in the order of the structure's list, and are given only where an element's atoms differ by 0.05 e or more.", "A Bader charge is not an oxidation state: in a salt it's usually smaller, and in an alloy it also counts how the atoms share the space.", "Our own script averages the atoms' charges, and gives any maximum of the density on a bond between two like atoms of a non-metal or metalloid to those atoms.", "Electrons between the atoms, as in an electride, count as an atom's unless the density has a maximum there."], "values": {"mean_charges_e": {"Ca": 0.9, "Ge": -2.7}, "charges_of_unlike_sites_e": {"Ca1": 0.38, "Ca2": 1.1, "Ca3": 1.23}, "mean_basin_volumes_Å3": {"Ca": 26.0, "Ge": 55.6}}, "structure": {"cell": {"a": 7.717, "b": 4.44, "c": 7.984, "beta": 102.22}, "sites": [["Ca", "2e", 0.096, 0.25, 0.3729], ["Ca", "2e", 0.5996, 0.25, 0.3224], ["Ca", "2e", 0.7903, 0.25, 0.9516], ["Ge", "2e", 0.1554, 0.25, 0.7821]], "relaxed_in": "r²SCAN", "starting_structure": "a calculated one from the Alexandria database"}, "ground_state": {"method": "r²SCAN", "program": "our DFT code", "energy_above_hull_meV_per_atom": 107, "magnetic_order": "none"}, "run_times": {"this_property": ["Our DFT code, r²SCAN single point with Bader charges (8 atoms, 336 k-points): 19 s on 16 vCPUs (Intel Xeon)."]}}